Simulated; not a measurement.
{"defect": "interstitial H", "place": "1.1 Å from the electrode's outer plane at interface 1", "stack": "amorphous SiO₂ between Ru(0001) electrodes with 1.1 more O per nm²", "series": ["Interstitial H, in a stack of amorphous SiO₂ between Ru(0001) electrodes with 1.1 more O per nm², by its depth"], "model": "The clean cell has 185 atoms and an area of 95 Å², with sides of 9.8 and 9.8 Å. It repeats the electrode and the oxide with no vacuum, so it's a shorted capacitor with two interfaces, whose outer planes of metal are 21.1 Å apart. The electrode is 5 atomic planes of hcp Ru(0001). It has r²SCAN's lattice. The oxide has 1 O atom beyond its formula for each interface. The learned potential PET-MAD melted the oxide and cooled it over 19 ps to its bulk's density, with springs that kept the electrode whole, the silica fully bonded and the layers from mixing. r²SCAN took the lowest of 2 such stacks, tried 14 local disturbances on it (none of the last round lowered it by over 0.06 eV), and relaxed its atoms and period. A later switch of two bonds lowered it by 0.7 eV, and is included. It is one model, and a real interface has many structures. A barrier comes from a straight line through the oxide's inner potentials, extended towards the metal, though in a glass they can bend. ", "method": "Plane-wave PAW DFT, with waves that fade out about a cutoff of 510 eV and end at 561, a shifted 2×2×1 k-mesh and 0.2 eV of Gaussian smearing, extrapolated to none. The meta-GGA r²SCAN and the screened hybrid HSE06 each relaxed all the atoms, and the meta-GGA LAK is a single point on r²SCAN's structures. Each functional's last run had a search for lower electronic states, and a free spin unless a note says otherwise. A hybrid gives the oxide the widest gap of these, and is the least suited to the metal. The learned potential PET-MAD relaxed 62 starts at this site. r²SCAN relaxed 6 of the resulting forms, and then the lowest with its ions moved as for a higher and a lower charge. HSE06 began from r²SCAN's lowest, from any near rival of another charge, and with those moves if a level lay near the Fermi level. Before r²SCAN's lowest form was chosen, another learned potential relaxed 64 distortions of the best so far, and r²SCAN relaxed 2 of the new forms that it gave. The lattice is the clean stack's. Every formation energy includes r²SCAN's step to a 4×4×1 mesh, which is −0.02 eV. The oxide's band edges are its bulk's in the same functional, lined up by the potential at its inner atoms. A glass's lie in the tails of its bands. The cell is neutral, so any charge on the defect comes from the electrodes, whose Fermi level sets it. Every value is for this cell's 10.5 × 10¹³ defects per cm², with no correction to a lone defect. Inside the oxide that density favours smaller charges, lowers a positive defect's levels and raises a negative one's. No value has vibrations or temperature.", "known_errors": "Against 10 measured barriers for electrons, in stacks with stoichiometric interfaces, HSE06 was 1.34 eV off on average (42% of their size), mostly too low. That failed our check, as it did no better between like cases than predicting no change. Against 8 measured barriers for electrons, in stacks with oxidised interfaces, HSE06 was 0.80 eV off on average (25% of their size), mostly too low. That failed our check, as it did no better between like cases than predicting no change. A defect's shift of the barrier had the measured sign in 9 of 9 cases in HSE06, as a median over sites, though 7 of those medians were under 0.1 eV. No formation energy or size of a shift was checked. Where this model's barriers differ from a real gate's, a defect inside the oxide can take another charge there, and its energy differs by about its charge times that. In r²SCAN, doubling the cell's area (at one k-point) lowered the formation energies of charged defects inside the oxide by 0.07 to 0.21 eV in HfO₂ (four cases, averaging 3.5% of their mean size) and by 0.4 to 0.5 eV in SiO₂ (three, 23%). It moved two in amorphous Al₂O₃ by −0.1 and +0.7 eV, the second of which had rebuilt the small cell's glass, and two at an interface by up to 0.06 eV. A harder search, from other random starts, agreed within 0.02 eV in 22 of 23 sampled cases, and lowered one O vacancy in a glass by 1.4 eV (23%). Both used only PET-MAD. Further starts from another learned potential lowered 5 of 50 cases by over 0.1 eV, by a median of 0.4 eV (19%) and up to 4.8, and the method says whether this case had those. No search annealed, so a lower form can still be missed, above all in a glass.", "notes": ["The values in LAK are of another structure than r²SCAN's lowest. In LAK O142 and O76 have moved in a chain, so in effect one O has left its site, 6.2 Å from the electrode's outer plane at interface 1, in the amorphous SiO₂, for a place 4.6 Å away and 2.3 Å from the electrode's outer plane at interface 1. So the values are of the defect together with that rearrangement.", "The functionals give it different charges, as the electrode's gain shows, and so different shifts.", "With a free spin HSE06 makes a false magnet of this electrode (0.32 μB on its average atom), so its values here have no spin.", "Only places within 3 to 4 Å of one void were tried, and in a glass a search from 1 Å away has ended half an eV apart."], "conventions": "A formation energy exchanges atoms with H₂ molecules. Edges and peaks count from the Fermi level, and the near atoms' places from the defect, with z rising through the oxide from interface 1 to 2. The barrier runs from the Fermi level to the oxide's conduction edge, and HSE06's is for its own relaxed stack. The bands' shift fades towards a far electrode because the two are shorted. The barrier's shift follows that of the bands back to the nearer interface, and a positive one raises the electrode's effective work function. A peak is one in the density of Kohn–Sham states on the oxide's atoms near the defect, between −5 and +2.8 eV, and isn't a charge transition level. An orbital of both spins that lay wholly on those atoms would count as two states.", "formation_energy_eV": {"HSE06": -0.73, "LAK": -0.7, "r²SCAN": -0.66}, "electron_barrier_of_the_clean_interface_eV": {"HSE06": 3.32, "LAK": 2.76, "r²SCAN": 3.07}, "shift_of_that_barrier_eV": {"HSE06": 0.03, "LAK": 0.36, "r²SCAN": 0.01}, "agreement_of_the_functionals": {"formation_energy": "the same sign in all, with a spread of 0.07 eV, or 10% of its mean size", "shift_of_the_barrier": "within 0.02 eV of zero in some, with a spread of 0.35 eV, or 262% of its mean size"}, "relaxed_structure": {"HSE06": {"bonds_angstrom": {"H186": {"Ru72": 1.85, "Ru69": 1.9, "Ru73": 1.94}}, "largest_move_of_a_host_atom_angstrom": {"within 5 Å": 0.04, "beyond": 0.04}, "near_atoms_angstrom": {"H186": [0.0, 0.0, 0.0], "Ru72": [-0.44, 1.43, -1.08], "Ru69": [1.49, -0.44, -1.09], "Ru73": [-1.12, -1.14, -1.1], "O165": [-0.53, -3.05, 0.58], "Ru68": [2.29, 2.08, -1.09], "Ru61": [-3.03, 0.86, -1.09], "Ru70": [0.67, -3.09, -1.12], "Ru55": [1.11, 1.02, -3.11], "Ru59": [-1.53, 0.37, -3.09], "Ru56": [0.37, -1.57, -3.13], "O181": [0.11, 4.07, 0.89], "Ru71": [0.33, 4.03, -1.08], "Ru75": [-2.27, 3.35, -1.09], "Ru65": [4.1, 0.18, -1.09], "Ru74": [-1.82, -3.68, -1.09], "Ru66": [3.41, -2.46, -1.09]}}, "r²SCAN": {"bonds_angstrom": {"H186": {"Ru72": 1.86, "Ru69": 1.92, "Ru73": 1.94}}, "largest_move_of_a_host_atom_angstrom": {"within 5 Å": 0.04, "beyond": 0.03}}, "r²SCAN's other form, which is the lowest in LAK": {"place": "4.2 Å from the electrode's outer plane at interface 1, in the amorphous SiO₂", "bonds_angstrom": {"H186": {"Si157": 1.47}}, "new_bonds_between_host_atoms_angstrom": {"Ru61–O76": 2.07}, "broken_bonds_angstrom": {"O76–Si157": 4.27}, "largest_move_of_a_host_atom_angstrom": {"within 5 Å": 3.04, "beyond": 0.68}}}, "other_minima_without_the_electronic_search": {"HSE06": [{"eV_higher": 0.65, "bonded_to": "one Si"}], "r²SCAN": [{"eV_higher": 0.06, "bonded_to": "three Ru"}, {"eV_higher": 0.36, "bonded_to": "one Si"}, {"eV_higher": 2.72, "bonded_to": "one O"}, {"eV_higher": 2.76, "bonded_to": "one O"}]}, "electrons": {"HSE06": {"oxide_edges_nearest_the_defect_in_the_clean_stack_eV": {"valence": -4.15, "conduction": 3.32}, "those_edges_as_the_layer_of_defects_shifts_them_eV": {"valence": -4.13, "conduction": 3.35}, "peaks_that_it_adds_in_that_gap": "none found", "bader_electrons_gained_by_the_electrode": -0.26, "bader_charges": {"H186": -0.27, "Ru72": 0.07, "Ru69": 0.03, "Ru73": 0.14}, "their_changes_from_the_clean_stack": {"Ru72": 0.09, "Ru69": 0.08, "Ru73": 0.07}, "shift_of_the_oxide's_bands_eV_by_distance_from_that_interface": {"5 Å": 0.02, "8 Å": 0.02, "11 Å": 0.01, "14 Å": 0.0, "17 Å": 0.0}}, "LAK": {"oxide_edges_nearest_the_defect_in_the_clean_stack_eV": {"valence": -3.46, "conduction": 2.76}, "those_edges_as_the_layer_of_defects_shifts_them_eV": {"valence": -3.09, "conduction": 3.13}, "peaks_that_it_adds_in_that_gap": "none found", "bader_electrons_gained_by_the_electrode": -0.67, "bader_charges": {"H186": -0.73, "Si157": 3.27}, "their_changes_from_the_clean_stack": {"Si157": -0.09}, "spin_on_the_near_atoms_muB": 0.0, "shift_of_the_oxide's_bands_eV_by_distance_from_that_interface": {"5 Å": 0.38, "9 Å": 0.26, "11 Å": 0.22, "14 Å": 0.19, "17 Å": 0.15}}, "r²SCAN": {"oxide_edges_nearest_the_defect_in_the_clean_stack_eV": {"valence": -3.29, "conduction": 3.07}, "those_edges_as_the_layer_of_defects_shifts_them_eV": {"valence": -3.29, "conduction": 3.08}, "peaks_that_it_adds_in_that_gap": "none found", "bader_electrons_gained_by_the_electrode": -0.28, "bader_charges": {"H186": -0.29, "Ru72": 0.08, "Ru69": 0.05, "Ru73": 0.15}, "their_changes_from_the_clean_stack": {"Ru72": 0.1, "Ru69": 0.08, "Ru73": 0.07}, "spin_on_the_near_atoms_muB": 0.0, "shift_of_the_oxide's_bands_eV_by_distance_from_that_interface": {"5 Å": 0.01, "8 Å": 0.01, "11 Å": 0.0, "14 Å": 0.0, "17 Å": 0.0}}}, "run_times": ["search of the defect's forms with the learned potential PET-MAD, 2 runs (186 atoms): 383 to 406 s each on 16 vCPUs (Intel Xeon).", "relaxation with r²SCAN, 11 runs (185 to 186 atoms): 163 to 1,854 s each on 16 vCPUs (AMD EPYC, AMD EPYC 9755, AMD EPYC 9R45, Intel Xeon, Intel Xeon 6975P-C).", "single point with r²SCAN, 5 runs (185 to 186 atoms): 195 to 1,361 s each on 16 vCPUs (AMD EPYC, AMD EPYC 9755, Intel Xeon).", "relaxations with a learned potential, and not DFT (186 atoms): 9 s on one shared H100.", "single point with HSE06, 2 runs (185 atoms): 45 to 1,002 s each on one H200.", "single point with HSE06, 2 runs (185 to 186 atoms): 45 to 47 s each on one H100.", "relaxation with HSE06, 3 runs (185 to 186 atoms): 21 to 31 s each on one H100.", "single point with LAK, 3 runs (185 to 186 atoms): 747 to 3,567 s each on 16 vCPUs (AMD EPYC, AMD EPYC 9755)."]}